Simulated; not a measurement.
{"formula": "Ba2FeNbO6", "space_group": "P-3m1", "property": "magnetic ground state among collinear orders", "method": {"name": "r²SCAN+U (U = 2.5 eV on Fe)", "program": "dft", "known_error": "On oxides and halides with a U in our tests, it told rightly whether a magnet has a net moment or is an antiferromagnet in 158 of 184, missed measured ordered moments by 0.3 μB on average, and gave an order to 10 of 11 that really have none. Its competing phases and elements may have used any of our builds. Put on one zero, their energies agreed within 0.13 meV per atom in nine of ten, but about one magnetic run in fifty ended in another state."}, "notes": ["The moments are spins alone, and a site's is that within a sphere whose radius is about 0.4 of its atom's shortest bond.", "A label such as Fe1 counts that element's sites, in the structure's order.", "In our tests on oxides, the gap in r²SCAN with a U missed measured ones by 0.5 eV on average, and was about as often too wide as too narrow."], "caution": "Some of these results are doubtful; see the notes after them.", "values": {"magnetic_order": "ferrimagnetic", "kind_of_order_is_decided_in_this_method": false, "net_moment_μB_per_formula_unit": 1.67, "magnetisation_T": 0.14, "site_moments_μB": {"Fe1": 4.05, "Fe2": [3.94, -3.94], "O1": [0.1, -0.1], "O2": 0.09, "O3": [0.11, -0.11]}, "list_of_orders": [{"order": "spins opposed in all of the Fe2–Fe2 pairs at 5.42 Å and none of the Fe1–Fe2 pairs at 6.00 Å", "energy_meV_per_magnetic_atom": -11.4}, {"order": "the ground state's order (spins opposed in all of the Fe2–Fe2 pairs at 5.42 Å and half of the Fe1–Fe2 pairs at 6.00 Å)", "energy_meV_per_magnetic_atom": -11.1}, {"order": "spins opposed in all of the Fe2–Fe2 pairs at 5.42 Å and all of the Fe1–Fe2 pairs at 6.00 Å", "energy_meV_per_magnetic_atom": -10.8}, {"order": "parallel spins", "energy_meV_per_magnetic_atom": 0}]}, "structure": {"cell": {"a": 5.809, "c": 14.207}, "sites": [["Ba", "2c", 0, 0, 0.2493], ["Ba", "2d", "1/3", "2/3", 0.0949], ["Ba", "2d", "1/3", "2/3", 0.3978], ["Fe", "1a", 0, 0, 0], ["Fe", "2d", "1/3", "2/3", 0.6498], ["Nb", "1b", 0, 0, 0.5], ["Nb", "2d", "1/3", "2/3", 0.844], ["O", "6i", 0.1625, 0.8375, 0.5804], ["O", "6i", 0.1674, 0.8326, 0.9181], ["O", "6i", 0.4854, 0.5146, 0.7519]], "relaxed_in": "r²SCAN+U (U = 2.5 eV on Fe)", "starting_structure": "a calculated one from the Alexandria database"}, "ground_state": {"method": "r²SCAN+U", "program": "dft", "energy_above_hull_meV_per_atom": 22}, "notes_on_the_results": {"notes": ["By their coarse meshes of k-points, the list's energies can be several meV off.", "The crystal lies 22 meV per atom above another structure of this formula, one from the Materials Project in space group Fm-3m.", "The magnetic order is undecided, since the lowest states are too close to rank with confidence. One of them has opposed spins and no net moment, and the values are for another. Spins are opposed in all of the Fe2–Fe2 pairs at 5.42 Å and in none of the Fe1–Fe1 pairs at 5.81 Å.", "No state is clearly lower than this one, of those found from ten collinear starts. The list's distances and energies, per Fe, are from rougher runs with fewer k-points, on the structure relaxed from parallel spins. With the full k-points, and relaxed only where that promised a gain, this state lies 11.1 meV per Fe below parallel spins. Relaxing this order promised next to no gain, so its structure is the one to which the parallel start relaxed. The list leaves out further states, from −9.8 up."]}}